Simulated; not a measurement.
{"formula": "Pd13Se2", "space_group": "P-1", "property": "electric field gradients and quadrupole couplings", "method": {"name": "r²SCAN", "program": "dft", "known_error": "In our tests on 74 crystals, 83 quadrupole couplings of various elements lay typically 10% from the measured ones, and within 25% four times in five, though small ones can be far off."}, "notes": ["The gradients are for atoms at rest. Vzz is the tensor's principal value of largest size. A site's number counts its element's sites in the structure's order."], "caution": "Some of these results are doubtful; see the notes after them.", "values": {"sites": {"Pd1": {"Vzz_1e21_V_per_m2": null}, "Pd2": {"Vzz_1e21_V_per_m2": null}, "Pd3": {"Vzz_1e21_V_per_m2": null}, "Pd4": {"Vzz_1e21_V_per_m2": null}, "Pd5": {"Vzz_1e21_V_per_m2": null}, "Pd6": {"Vzz_1e21_V_per_m2": null}, "Pd7": {"Vzz_1e21_V_per_m2": null}, "Se": {"Vzz_1e21_V_per_m2": -2.88, "asymmetry": 0.76, "Vzz_axis": "at 18° to its shortest bond (to Pd)"}}}, "structure": {"cell": {"a": 4.947, "b": 6.478, "c": 7.861, "alpha": 69.96, "beta": 79.37, "gamma": 81.99}, "sites": [["Pd", "1a", 0, 0, 0], ["Pd", "2i", 0.0363, 0.4227, 0.7149], ["Pd", "2i", 0.2357, 0.1925, 0.1985], ["Pd", "2i", 0.2512, 0.5955, 0.9392], ["Pd", "2i", 0.2732, 0.0014, 0.6627], ["Pd", "2i", 0.4552, 0.3752, 0.4007], ["Pd", "2i", 0.4836, 0.7934, 0.1352], ["Se", "2i", 0.1855, 0.8016, 0.4124]], "relaxed_in": "r²SCAN", "starting_structure": "a calculated one from the Alexandria database"}, "ground_state": {"method": "r²SCAN", "program": "dft", "energy_above_hull_meV_per_atom": 39, "magnetic_order": "none"}, "notes_on_the_results": {"notes": ["In 10²¹ V/m², Vzz comes out as +2.17 (asymmetry 0.52) at Pd1, −4.52 (asymmetry 0.93) at Pd2, +4.58 (asymmetry 0.31) at Pd3, +1.32 (asymmetry 0.40) at Pd4, +4.08 (asymmetry 0.60) at Pd5, +5.57 (asymmetry 0.24) at Pd6 and +6.69 (asymmetry 0.33) at Pd7. That isn't given as a value, since it's what is left of large parts that cancel, on which our codes have disagreed.", "By Löwdin's projections, Se's p orbital along the axis of Vzz holds 1.37 electrons, and the two across it 1.36 each on average. These counts move charge from anions to cations, so they compare only between sites with like neighbours, and to about 0.03 electron. In our tests an imbalance of under 0.2 electron followed the gradient poorly.", "Where the asymmetry is near 1, Vzz's sign and axis say little."]}, "run_times": {"this_property": ["r²SCAN single point with electric field gradients, 2 runs (15 atoms): 60 s (420 k-points) and 77 s (880 k-points) on 16 vCPUs (AMD EPYC).", "r²SCAN single point (15 atoms, 420 k-points): 57 s on 16 vCPUs (AMD EPYC).", "Together these used 52 vCPU-minutes."]}}